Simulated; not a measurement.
{"formula": "CsHoZnTe3", "space_group": "Cmcm", "property": "relaxed structure and ground state", "method": {"name": "r²SCAN+D4", "program": "our DFT code", "in_general": "The crystal is relaxed with density functional theory in our DFT code, a plane-wave PAW code, using r²SCAN+D4, with spin. That is r²SCAN, a meta-GGA functional, with the D4 correction for dispersion forces. DFT starts from a learned potential's guess (PET-MAD or PET-OMat) where that lies near the starting structure, and from the starting structure too where the guess goes far. A few collinear magnetic orders are tried wherever a moment survives, and the relaxation keeps the starting symmetry unless such an order lowers it. All this is at 0 K, for perfectly ordered crystals, without zero-point energy, spin–orbit coupling or a Hubbard U. D4 adds an attraction between pairs of atoms, whose strength goes by their elements, their numbers of neighbours and their estimated charges, and a term for triples. For many elements the pairs' strength can change abruptly with the number of neighbours, which put steps of up to 40 meV per atom in the energies of their measured crystals as we scaled the cells. Such steps turned up with Be, Na, Mg, K, Ca, Cr, Mn, Fe, Co, Ni, Rb, Sr, Tc, Ru, Pd, In, Sn, Cs, Ba, Eu, Re, Os, Tl and Pb, though seldom with some of them. Smaller ones, of up to about 7 meV per atom, also turned up with some of the other elements, most often Mo and W.", "caveats": ["Holding 4f in the core leaves false steps in formation energy. Beyond La's own error against measurement, our sesquioxides in plain r²SCAN are bound too weakly by 0.4 eV for each Pr, 0.25 for Nd and 0.1 for Sm, and too strongly by up to 0.1 for Tb to Er and 0.2 for Tm.", "The steps are smaller in alloys. The energy above competing phases mostly cancels these steps. A frozen 4f shell overstates the lanthanides' contraction. In our r²SCAN tests against measured cells, insulators' volumes were typically 2% too large with Pr or Nd and 1 to 2% too small with Dy to Tm, against 0.5% too large with Y, La or Lu.", "Spin–orbit coupling, which is left out, may narrow this gap. In our tests on 257 tellurides, pooled over methods from PBE and r²SCAN to hybrids and G₀W₀, it took 0.2 eV off the gap in the median, and up to 0.6.", "Our PAW files hold the 4f electrons of Ho in the core, as those of a trivalent ion, so its 4f moments and levels are left out unless a method treats that shell by name."]}, "notes": ["Ho is calculated as trivalent, with its 4f electrons held in the core, so their moment and levels are left out. Its PAW file is pslibrary's, regenerated by Quantum ESPRESSO 7.5's atomic code with an added f projector that was set by agreement with VASP.", "Holding 4f in the core leaves false steps in formation energy. Beyond La's own error against measurement, our sesquioxides in plain r²SCAN are bound too weakly by 0.4 eV for each Pr, 0.25 for Nd and 0.1 for Sm, and too strongly by up to 0.1 for Tb to Er and 0.2 for Tm. Gd's and Lu's, with 4f in the valence, are 0.15 and 0.2 too weak on that scale. The steps are smaller in alloys. The energy above competing phases mostly cancels these steps. A frozen 4f shell overstates the lanthanides' contraction. In our r²SCAN tests against measured cells, insulators' volumes were typically 2% too large with Pr or Nd and 1 to 2% too small with Dy to Tm, against 0.5% too large with Y, La or Lu.", "The dispersion term of r²SCAN+D4 can change abruptly with an atom's number of neighbours. As we scaled measured crystals' cells, this put steps of up to 5 meV per atom in the energies of some with Cs. We didn't check this crystal or its elements' references for such a step. One could make its cell and energy wrong."], "structure": {"cell": {"a": 4.38, "b": 16.93, "c": 11.607}, "sites": [["Cs", "4c", 0, 0.255, 0.25], ["Ho", "4a", 0, 0, 0], ["Zn", "4c", 0, 0.539, 0.25], ["Te", "4c", 0, 0.9419, 0.25], ["Te", "8f", 0, 0.3792, 0.5572]], "relaxed_in": "r²SCAN+D4", "starting_structure": "a measured one from the Crystallography Open Database", "before_relaxation": {"space_group": "Cmcm", "cell": {"a": 4.376, "b": 16.721, "c": 11.582}, "sites": [["Cs", "4c", 0, 0.2555, 0.25], ["Ho", "4a", 0, 0, 0], ["Zn", "4c", 0, 0.5397, 0.25], ["Te", "4c", 0, 0.9411, 0.25], ["Te", "8f", 0, 0.3776, 0.556]]}}, "values": {"volume_Å3_per_atom": 35.86, "density_g_per_cm3": 5.76, "formation_energy_eV_per_atom": -1.298, "band_gap_eV": 1.75, "least_direct_gap_eV": 1.75, "magnetic_order_without_4f_moments": "none"}, "measured": ["Measured at 153 K: a = 4.376 Å, b = 16.721 Å and c = 11.582 Å (Yao et al., Inorganic Chemistry, 2004; COD 4312035). The relaxed volume is 1.6% larger. In the measured cell, the relaxed fractional coordinates put every atom within 0.03 Å of its measured place."], "notes_on_the_results": {"notes": ["Relaxed CsHoZnTe₃: space group Cmcm, 12 atoms in the primitive cell, 35.86 Å³ per atom, 5.76 g/cm³", "Neighbours: Cs has 8 Te (2 at 3.85, 4 at 3.87 and 2 at 4.14 Å). Ho has 6 Te (2 at 3.06 and 4 at 3.07 Å) [HoTe₆ octahedron]. Zn has 4 Te (2 at 2.63 and 2 at 2.74 Å) [ZnTe₄ tetrahedron, angles 106 to 116°]. Te1 has 2 Zn at 2.74 Å (106° apart), 2 Ho at 3.06 Å and 2 Cs at 3.85 Å. Te2 has 1 Zn at 2.63 Å, 2 Ho at 3.07 Å and 3 Cs (2 at 3.87 and 1 at 4.14 Å). The shortest Ho–Zn distance is 3.69 Å.", "Formation energy: −1.298 eV per atom, from bcc Cs (space group Im-3m), hcp Ho (space group P6_3/mmc, with weak ferromagnetic 5d moments in r²SCAN+D4), hcp Zn (space group P6_3/mmc) and trigonal Te (space group P3_121).", "Magnetism: no moments survive from a start with parallel spins. Ho's 4f moment is left out, since its 4f electrons are held in the core.", "Band gap (r²SCAN+D4): 1.75 eV, direct, at Γ. Spin–orbit coupling, which is left out, may narrow this gap. In our tests on 257 tellurides, pooled over methods from PBE and r²SCAN to hybrids and G₀W₀, it took 0.2 eV off the gap in the median, and up to 0.6."]}, "run_times": {"this_calculation": ["Our DFT code, r²SCAN+D4 single point (12 atoms, 24 k-points, spin-polarised): 18 s on 4 vCPUs (AMD EPYC).", "Our DFT code, r²SCAN+D4 relaxation (12 atoms, 24 k-points, 7 steps): 21 s on 4 vCPUs (AMD EPYC).", "Our DFT code, r²SCAN+D4 relaxation (12 atoms, 120 k-points, 3 steps): 13 s on 16 vCPUs (AMD EPYC).", "Our DFT code, r²SCAN+D4 single point with band energies (12 atoms, 24 k-points, bands at 48 k-points): 7 s on 16 vCPUs (AMD EPYC).", "Our DFT code, r²SCAN+D4 single point with band energies (12 atoms, 24 k-points, bands at 4 k-points): 13 s on 4 vCPUs (AMD EPYC).", "Together these used 8.8 vCPU-minutes."]}}